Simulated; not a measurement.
{"formula": "MnFeNiSi", "space_group": "F-43m", "property": "plasma frequency and Fermi velocity", "method": {"name": "r²SCAN", "program": "The DFT code and BoltzTraP2 26.3.1", "known_error": "In our tests on 28 metals, its plasma frequencies missed the measured ones by 13% in the median and were mostly too high, most of all in the magnets Fe and FeSn, at 1.7 and 2.6 times the measured."}, "notes": ["BoltzTraP2 interpolated the bands from 165 irreducible k-points. The sums over the Fermi surface are at 300 K, without spin–orbit coupling. The plasma frequency is Drude's, unscreened. All electrons are taken to have one mean free path λ, which isn't calculated. Correlations that make electrons heavier are left out.", "These are the figures of the magnetic order that is given, and can change much with that order.", "The remaining notes are on the crystal's structure and ground state.", "r²SCAN puts the magnetic metals Cr, Fe and Co too low in energy beside many of their compounds, so one that has been made can seem unstable, most of all where that element is among its competing phases.", "r²SCAN can give a metal moments that are too large, or that the real one lacks, and can choose the wrong order."], "structure": {"cell": {"a": 5.629}, "sites": [["Mn", "4a", 0, 0, 0], ["Fe", "4c", 0.25, 0.25, 0.25], ["Ni", "4d", 0.75, 0.75, 0.75], ["Si", "4b", 0.5, 0.5, 0.5]], "relaxed_in": "r²SCAN", "starting_structure": "a calculated one from the Open Quantum Materials Database"}, "values": {"plasma_frequency_eV": 4.57, "rms_fermi_velocity_1e5_m_per_s": 5.43, "resistivity_times_mean_free_path_1e-16_ohm_m2": 13.2, "spin_polarisation_of_current_percent": 100}, "ground_state": {"method": "r²SCAN", "program": "dft", "energy_above_hull_meV_per_atom": 44, "magnetic_order": "ferromagnetic"}, "notes_on_the_results": {"notes": ["The mean plasma frequency is 4.57 eV for the majority spin and 0.00 eV for the minority spin, which add in squares. In these sums the two spins have 0.30 and 0.00 states per eV and atom. With one relaxation time, the current's spin polarisation is 100%, in favour of the majority spin."]}, "run_times": {"this_property": ["r²SCAN single point with band energies, 3 runs (4 atoms, 17×17×17 k-mesh, spin-polarised): from 26 s (bands at 72 k-points) to 31 s (bands at 320 k-points) on 4 vCPUs (AMD EPYC), summing to 87 s.", "BoltzTraP2, band interpolation and Boltzmann transport, 2 runs (4 atoms, 7 bands): 13 s (165 irreducible k-points) and 14 s (72 irreducible k-points) on 4 vCPUs (AMD EPYC).", "Together these used 7.6 vCPU-minutes."]}}